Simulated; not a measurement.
{"series": "A free film of polar orthorhombic (Pca2₁) ZrO2 with (111) faces, with its lattice free, bare", "what_changes": "the thickness", "about": "These values are gathered from the members' own records, and the series may have further members that aren't given here. A pair of members is compared in the methods that have both. The methods disagree on it if two put it in opposite orders, each by more than any stated margin, and it's otherwise too close to tell if one is within that margin. Signs are counted likewise. A percentage is null where the mean size is within the margin. Agreement between methods doesn't show that they're right.", "quantities": [{"quantity": "the film's energy over the compound's usual crystal, in meV per cation", "methods_and_checks": ["Single points, in VASP unless another code is named, on r²SCAN+rVV10 structures that the learned potential PET-MAD searched, at 0 K with static nuclei. One-shot HSE06 is HSE06's energy and levels on r²SCAN+rVV10's orbitals, without self-consistency. r²SCAN+rVV10's bare surface energies, as means over Wulff shapes, against 17 measured on oxides, nearly all by calorimetry on powders: 28% off on average (our mark is 25%), and 7 are too large in size; the changes between them are 79% off (mark 50%), and 37 of 49 go the right way. This missed our marks. The measurements disagree too: monoclinic ZrO2 has 3.45 J/m² by its heat of solution (Radha et al., 2009), and 1.93 by that of adsorbing water (Drazin and Castro, 2015). r²SCAN+rVV10's shifts of the outer atoms, against 18 from diffraction on TiO2, Al2O3, MgO and ZnO: 64% off on average (our mark is 40%), and 12 are too large in size; 16 of 18 have the right sign. This missed our marks. A search with twice the effort, from another seed, found a lower form, by over 0.02 J/m², in 0 of 40 bare films that keep their phase. The largest gain was 0.00 J/m², or 0% of their mean surface energy. The records give the forms so found, but a film with no such start may have missed as much."], "members": [{"member": "2 layers", "note": "It has left its phase, as it was cut.", "r²SCAN+rVV10": 808.8, "r²SCAN": 698.0, "PBEsol": 638.0, "LDA": 720.7, "one-shot HSE06": 630.0, "HSE06": 628.2}, {"member": "3 layers", "note": "It has left its phase, as it was cut.", "r²SCAN+rVV10": 623.8, "r²SCAN": 552.6, "PBEsol": 507.5, "LDA": 555.4, "one-shot HSE06": 511.7, "HSE06": 509.8}, {"member": "5 layers", "note": "Its faces have over 11 μC/cm² of uncancelled charge.", "r²SCAN+rVV10": 479.6, "r²SCAN": 429.6, "PBEsol": 408.8, "LDA": 454.7, "one-shot HSE06": 405.6}, {"member": "8 layers", "note": "Its faces have over 11 μC/cm² of uncancelled charge.", "r²SCAN+rVV10": 332.5, "r²SCAN": 305.1, "PBEsol": 293.9, "LDA": 320.2, "one-shot HSE06": 294.9}], "agreement": {"margin": 7.0, "all methods": {"on_each_member's_sign": {"agree": 4, "disagree": 0}, "on_each_pair's_order": {"agree": 6, "disagree": 0}}, "r²SCAN against r²SCAN+rVV10": {"on_each_member's_sign": {"agree": 4, "disagree": 0}, "on_each_pair's_order": {"agree": 6, "disagree": 0}, "mean_difference": -64.8, "mean_absolute_difference_as_percent_of_the_mean_size": 11.6, "mean_absolute_difference_in_changes_between_members_as_percent_of_their_mean_size": 17.3}, "PBEsol against r²SCAN+rVV10": {"on_each_member's_sign": {"agree": 4, "disagree": 0}, "on_each_pair's_order": {"agree": 6, "disagree": 0}, "mean_difference": -99.1, "mean_absolute_difference_as_percent_of_the_mean_size": 17.7, "mean_absolute_difference_in_changes_between_members_as_percent_of_their_mean_size": 28.1}, "LDA against r²SCAN+rVV10": {"on_each_member's_sign": {"agree": 4, "disagree": 0}, "on_each_pair's_order": {"agree": 6, "disagree": 0}, "mean_difference": -48.4, "mean_absolute_difference_as_percent_of_the_mean_size": 8.6, "mean_absolute_difference_in_changes_between_members_as_percent_of_their_mean_size": 17.2}, "one-shot HSE06 against r²SCAN+rVV10": {"on_each_member's_sign": {"agree": 4, "disagree": 0}, "on_each_pair's_order": {"agree": 6, "disagree": 0}, "mean_difference": -101.0, "mean_absolute_difference_as_percent_of_the_mean_size": 17.9, "mean_absolute_difference_in_changes_between_members_as_percent_of_their_mean_size": 29.3}, "HSE06 against r²SCAN+rVV10": {"on_each_member's_sign": {"agree": 2, "disagree": 0}, "on_each_pair's_order": {"agree": 1, "disagree": 0}, "mean_difference": -147.0, "mean_absolute_difference_as_percent_of_the_mean_size": 20.6, "mean_absolute_difference_in_changes_between_members_as_percent_of_their_mean_size": 36.0}}}, {"quantity": "the film's gap, in eV", "methods_and_checks": ["Single points, in VASP unless another code is named, on r²SCAN+rVV10 structures that the learned potential PET-MAD searched, at 0 K with static nuclei. One-shot HSE06 is HSE06's energy and levels on r²SCAN+rVV10's orbitals, without self-consistency. The crystals' ionisation energies in HSE06, one-shot or self-consistent, against 9 from photoemission on oxides and GaN: 7% off on average (our mark is 10%), and 3 are too large in size; the changes between them are 71% off (mark 50%), and 24 of 27 go the right way. This missed our marks. A search with twice the effort, from another seed, found a lower form, by over 0.02 J/m², in 0 of 40 bare films that keep their phase. The largest gain was 0.00 J/m², or 0% of their mean surface energy. The records give the forms so found, but a film with no such start may have missed as much. One-shot gaps are wider than self-consistent ones by 10% in TiO2, 32% in CeO2, and within 5% of them in our other compounds that had both."], "members": [{"member": "2 layers", "note": "It has left its phase, as it was cut.", "r²SCAN+rVV10": 4.62, "one-shot HSE06": 5.84, "HSE06": 5.75}, {"member": "3 layers", "note": "It has left its phase, as it was cut.", "r²SCAN+rVV10": 4.5, "one-shot HSE06": 5.74, "HSE06": 5.64}, {"member": "5 layers", "note": "Its faces have over 11 μC/cm² of uncancelled charge.", "r²SCAN+rVV10": 2.87, "one-shot HSE06": 4.07}, {"member": "8 layers", "note": "Its faces have over 11 μC/cm² of uncancelled charge.", "r²SCAN+rVV10": 1.69, "one-shot HSE06": 2.89}], "agreement": {"margin": 0.05, "all methods": {"on_each_member's_sign": {"agree": 4, "disagree": 0}, "on_each_pair's_order": {"agree": 6, "disagree": 0}}, "one-shot HSE06 against r²SCAN+rVV10": {"on_each_member's_sign": {"agree": 4, "disagree": 0}, "on_each_pair's_order": {"agree": 6, "disagree": 0}, "mean_difference": 1.22, "mean_absolute_difference_as_percent_of_the_mean_size": 35.5, "mean_absolute_difference_in_changes_between_members_as_percent_of_their_mean_size": 1.3}, "HSE06 against r²SCAN+rVV10": {"on_each_member's_sign": {"agree": 2, "disagree": 0}, "on_each_pair's_order": {"agree": 1, "disagree": 0}, "mean_difference": 1.13, "mean_absolute_difference_as_percent_of_the_mean_size": 24.9, "mean_absolute_difference_in_changes_between_members_as_percent_of_their_mean_size": 8.3}}}, {"quantity": "the mean strain of the free lattice, in per cent", "methods_and_checks": ["Single points, in VASP unless another code is named, on r²SCAN+rVV10 structures that the learned potential PET-MAD searched, at 0 K with static nuclei. One-shot HSE06 is HSE06's energy and levels on r²SCAN+rVV10's orbitals, without self-consistency. It hasn't been checked against measurements. A search with twice the effort, from another seed, found a lower form, by over 0.02 J/m², in 0 of 40 bare films that keep their phase. The largest gain was 0.00 J/m², or 0% of their mean surface energy. The records give the forms so found, but a film with no such start may have missed as much."], "members": [{"member": "2 layers", "note": "It has left its phase, as it was cut.", "r²SCAN+rVV10": -6.86}, {"member": "3 layers", "note": "It has left its phase, as it was cut.", "r²SCAN+rVV10": -5.8}, {"member": "5 layers", "note": "Its faces have over 11 μC/cm² of uncancelled charge.", "r²SCAN+rVV10": -1.12}, {"member": "8 layers", "note": "Its faces have over 11 μC/cm² of uncancelled charge.", "r²SCAN+rVV10": -0.55}]}, {"quantity": "the vacuum's level beside the polarisation's negative face, over that beside its positive one, in eV", "methods_and_checks": ["Single points, in VASP unless another code is named, on r²SCAN+rVV10 structures that the learned potential PET-MAD searched, at 0 K with static nuclei. One-shot HSE06 is HSE06's energy and levels on r²SCAN+rVV10's orbitals, without self-consistency. It hasn't been checked against measurements. A search with twice the effort, from another seed, found a lower form, by over 0.02 J/m², in 0 of 40 bare films that keep their phase. The largest gain was 0.00 J/m², or 0% of their mean surface energy. The records give the forms so found, but a film with no such start may have missed as much."], "members": [{"member": "2 layers", "note": "It has left its phase, as it was cut.", "r²SCAN+rVV10": 0.35, "r²SCAN": 0.35, "PBEsol": 0.34, "LDA": 0.34}, {"member": "3 layers", "note": "It has left its phase, as it was cut.", "r²SCAN+rVV10": 0.0, "r²SCAN": 0.0, "PBEsol": 0.0, "LDA": 0.0}, {"member": "5 layers", "note": "Its faces have over 11 μC/cm² of uncancelled charge.", "r²SCAN+rVV10": 1.57, "r²SCAN": 1.56, "PBEsol": 1.41, "LDA": 1.44}, {"member": "8 layers", "note": "Its faces have over 11 μC/cm² of uncancelled charge.", "r²SCAN+rVV10": 2.71, "r²SCAN": 2.7, "PBEsol": 2.45, "LDA": 2.47}], "agreement": {"margin": 0.05, "all methods": {"on_each_member's_sign": {"agree": 3, "disagree": 0, "too_close_to_tell": 1}, "on_each_pair's_order": {"agree": 6, "disagree": 0}}, "r²SCAN against r²SCAN+rVV10": {"on_each_member's_sign": {"agree": 3, "disagree": 0, "too_close_to_tell": 1}, "on_each_pair's_order": {"agree": 6, "disagree": 0}, "mean_difference": -0.005, "mean_absolute_difference_as_percent_of_the_mean_size": 0.4, "mean_absolute_difference_in_changes_between_members_as_percent_of_their_mean_size": 0.4}, "PBEsol against r²SCAN+rVV10": {"on_each_member's_sign": {"agree": 3, "disagree": 0, "too_close_to_tell": 1}, "on_each_pair's_order": {"agree": 6, "disagree": 0}, "mean_difference": -0.107, "mean_absolute_difference_as_percent_of_the_mean_size": 9.3, "mean_absolute_difference_in_changes_between_members_as_percent_of_their_mean_size": 9.9}, "LDA against r²SCAN+rVV10": {"on_each_member's_sign": {"agree": 3, "disagree": 0, "too_close_to_tell": 1}, "on_each_pair's_order": {"agree": 6, "disagree": 0}, "mean_difference": -0.095, "mean_absolute_difference_as_percent_of_the_mean_size": 8.2, "mean_absolute_difference_in_changes_between_members_as_percent_of_their_mean_size": 9.0}}}, {"quantity": "the polar shift in the film's middle, as a percentage of the crystal's", "methods_and_checks": ["Single points, in VASP unless another code is named, on r²SCAN+rVV10 structures that the learned potential PET-MAD searched, at 0 K with static nuclei. One-shot HSE06 is HSE06's energy and levels on r²SCAN+rVV10's orbitals, without self-consistency. It hasn't been checked against measurements. A search with twice the effort, from another seed, found a lower form, by over 0.02 J/m², in 0 of 40 bare films that keep their phase. The largest gain was 0.00 J/m², or 0% of their mean surface energy. The records give the forms so found, but a film with no such start may have missed as much."], "members": [{"member": "2 layers", "note": "It has left its phase, as it was cut."}, {"member": "3 layers", "note": "It has left its phase, as it was cut."}, {"member": "5 layers", "note": "Its faces have over 11 μC/cm² of uncancelled charge.", "r²SCAN+rVV10": 75.0}, {"member": "8 layers", "note": "Its faces have over 11 μC/cm² of uncancelled charge.", "r²SCAN+rVV10": 73.0}]}]}